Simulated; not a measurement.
{"formula": "Mn2V3Sb(PO4)6", "space_group": "P1", "property": "relaxed structure and formation energy", "method": {"name": "r²SCAN+U (U = 1.7 eV on Mn and 1 eV on V)", "program": "dft", "known_error": "On oxides and halides with a U in our tests, it missed measured formation enthalpies by 0.03 eV per atom and volumes by 1% on average. Its competing phases and elements may have used any of our builds. Put on one zero, their energies agreed within 0.13 meV per atom in nine of ten, but about one magnetic run in fifty ended in another state."}, "notes": ["A learned potential took the relaxation's first steps, and DFT finished it. No distortion of lower symmetry was looked for, except any that an order of spins or orbitals brings, so the crystal may be unstable against one.", "The values with spin–orbit coupling rest on a further run, with no atom moved and the spins started along c. All the others leave it out.", "The hull is built from a list of measured and predicted phases of these elements, in the same method. Most of those were relaxed by a learned potential and then loosely by DFT, which in a few left the potential's cell as it was.", "The energies of the metals with a U, and of O₂, F₂ and Cl₂, each have a shift that is fitted to measured formation enthalpies.", "A label such as Mn1 counts that element's sites, in the structure's order.", "The formation energy is relative to Mn's fitted energy, V's fitted energy, rhombohedral Sb, black P (measured enthalpies usually start from red P or else from white P, which lies higher) and O₂'s fitted energy.", "In our tests on oxides, the gap in r²SCAN with a U missed measured ones by 0.5 eV on average, and was about as often too wide as too narrow.", "r²SCAN+U can choose the wrong magnetic order, or give one to a crystal that really has none.", "With a U, an order of the d orbitals can distort a crystal far more than it really does."], "caution": "Some of these results are doubtful; see the notes after them.", "structure": {"cell": {"a": 8.571, "b": 8.586, "c": 8.588, "alpha": 60.04, "beta": 60.19, "gamma": 89.8}, "sites": [["Mn", "1a", 0, 0, 0], ["Mn", "1a", 0.483, 0.4916, 0.0143], ["V", "1a", 0.071, 0.3556, 0.2843], ["V", "1a", 0.4285, 0.1399, 0.7161], ["V", "1a", 0.5761, 0.8577, 0.2842], ["Sb", "1a", 0.9311, 0.642, 0.713], ["P", "1a", 0.2532, 0.0406, 0.2043], ["P", "1a", 0.254, 0.4547, 0.5008], ["P", "1a", 0.2571, 0.7538, 0.7874], ["P", "1a", 0.7513, 0.5392, 0.4979], ["P", "1a", 0.752, 0.9597, 0.7907], ["P", "1a", 0.7537, 0.2492, 0.2076], ["O", "1a", 0.064, 0.4869, 0.6286], ["O", "1a", 0.0671, 0.8802, 0.4269], ["O", "1a", 0.0688, 0.6922, 0.8143], ["O", "1a", 0.2295, 0.0535, 0.0336], ["O", "1a", 0.2344, 0.2609, 0.6805], ["O", "1a", 0.2341, 0.9126, 0.8235], ["O", "1a", 0.2613, 0.2303, 0.1825], ["O", "1a", 0.2616, 0.4395, 0.3259], ["O", "1a", 0.2689, 0.5877, 0.9652], ["O", "1a", 0.4244, 0.6132, 0.3891], ["O", "1a", 0.429, 0.9986, 0.187], ["O", "1a", 0.4302, 0.8172, 0.5678], ["O", "1a", 0.5678, 0.9864, 0.8176], ["O", "1a", 0.5705, 0.3806, 0.6291], ["O", "1a", 0.5739, 0.1991, 0.4154], ["O", "1a", 0.7393, 0.5602, 0.6782], ["O", "1a", 0.7387, 0.7585, 0.8225], ["O", "1a", 0.7396, 0.4179, 0.0197], ["O", "1a", 0.7637, 0.7349, 0.3272], ["O", "1a", 0.7658, 0.9351, 0.9731], ["O", "1a", 0.7717, 0.0926, 0.1679], ["O", "1a", 0.9293, 0.1105, 0.5743], ["O", "1a", 0.933, 0.5041, 0.381], ["O", "1a", 0.9357, 0.3197, 0.1752]], "relaxed_in": "r²SCAN+U (U = 1.7 eV on Mn and 1 eV on V)", "before_relaxation": {"source": "a calculated one from the Materials Project", "space_group": "R3", "cell": {"a": 8.698, "c": 21.422}, "sites": [["Mn", "3a", 0, 0, 0], ["Mn", "3a", 0, 0, 0.4939], ["V", "3a", 0, 0, 0.1387], ["V", "3a", 0, 0, 0.3503], ["V", "3a", 0, 0, 0.6372], ["Sb", "3a", 0, 0, 0.8503], ["P", "9b", 0.0028, 0.7105, 0.2435], ["P", "9b", 0.0398, 0.3716, 0.4096], ["O", "9b", 0.0001, 0.1927, 0.6859], ["O", "9b", 0.02, 0.8388, 0.9148], ["O", "9b", 0.021, 0.1855, 0.4161], ["O", "9b", 0.1361, 0.6674, 0.8509], ["O", "9b", 0.1374, 0.4665, 0.4723], ["O", "9b", 0.1384, 0.6736, 0.9705], ["O", "9b", 0.1639, 0.6806, 0.2392], ["O", "9b", 0.1669, 0.4801, 0.7405]]}}, "values": {"formation_energy_eV_per_atom": -2.42, "energy_above_hull_meV_per_atom": 15, "band_gap_eV": 1.6, "gap_is_direct": false, "least_direct_gap_eV": 1.62, "density_g_per_cm3": 3.53, "volume_Å3_per_atom": 12.48, "magnetic_order": "ferrimagnetic", "kind_of_order_is_decided_in_this_method": false, "net_moment_μB_per_formula_unit": 2.0, "formation_energy_with_spin_orbit_eV_per_atom": -2.419, "band_gap_with_spin_orbit_eV": 1.6, "dimensions_of_bonding": 3, "is_polar": true, "nearest_neighbours_Å": {"P–O": 1.49, "V–O": 1.92, "Sb–O": 1.93, "Mn–O": 2.15}, "neighbours": {"Mn1 and Mn2": "6 O at 2.15 to 2.35 Å", "V1, V2 and V3": "6 O at 1.92 to 2.08 Å [VO₆ octahedron, angles 79 to 98°]", "Sb": "6 O (3 at 1.93 and 3 at 2.00 Å) [SbO₆ octahedron, angles 79 to 98°]", "P1, P2, P3, P4, P5 and P6": "4 O at 1.49 to 1.60 Å", "O1, O2 and O3": "1 P at 1.56 to 1.57 Å and 1 Sb at 1.93 Å (P–O–Sb 150 to 153°)", "O4, O5, O6, O7, O8, O9, O19, O20 and O21": "1 P at 1.53 to 1.54 Å, 1 V at 2.01 to 2.08 Å and 1 Mn at 2.15 to 2.27 Å", "O10, O11, O12, O13, O14, O15, O22, O23 and O24": "1 P at 1.49 to 1.51 Å and 1 V at 1.92 to 1.99 Å (P–O–V 151 to 159°)", "O16, O17 and O18": "1 P at 1.60 Å, 1 Sb at 2.00 Å (P–O–Sb 134°) and 1 Mn at 2.30 to 2.35 Å"}, "shortest_distances_of_other_pairs_Å": {"Mn–V": 2.9, "Mn–Sb": 3.15}, "lowest_mixture_of_other_formulas": [{"formula": "VPO4", "space_group": "Cmcm", "share_of_atoms": 0.5, "formation_energy_eV_per_atom": -2.574, "structure_is_from": "the Materials Project"}, {"formula": "Mn2P2O7", "space_group": "C2/m", "share_of_atoms": 0.306, "formation_energy_eV_per_atom": -2.459}, {"formula": "SbO(PO4)", "space_group": "C2/c", "share_of_atoms": 0.194, "formation_energy_eV_per_atom": -2.045, "structure_is_from": "the Materials Project"}], "energy_above_that_mixture_meV_per_atom": 15}, "notes_on_the_results": {"notes": ["The crystal's structure is within 0.1 Å of space group R3.", "The crystal's relaxation began in space group R3 with 36 atoms in the primitive cell, and didn't keep that symmetry.", "Through its 6 O, Mn1 shares faces with 2 V, and corners with 6 P. Through its 6 O, Mn2 shares faces with 1 V and 1 Sb, and corners with 6 P. Through its 6 O, each V shares a face with 1 Mn, and corners with 6 P. Through its 6 O, Sb shares a face with 1 Mn, and corners with 6 P. Through its 4 O, each P shares corners with 2 Mn, 3 V and 1 Sb.", "No other structure of this formula was found to lie lower.", "The magnetic order is undecided, since the lowest states are too close to rank with confidence.", "Occupations of the d shells' natural orbitals, out of 1 for each spin, with U = 1.7 eV on Mn and 1 eV on V: Mn2, majority 1.00 × 2, 0.99 × 3 and minority 0.07 × 2, 0.02 × 3; Mn1, majority 1.00 × 2, 0.99 × 3 and minority 0.07 × 2, 0.02 × 3; V1, majority 0.99, 0.98, 0.23, 0.20, 0.14 and minority 0.20, 0.19, 0.10, 0.07, 0.06; V2, majority 0.99 × 2, 0.23, 0.20, 0.13 and minority 0.20, 0.18, 0.10, 0.07, 0.06. Other sites are left out.", "The electrons with a U may settle in several states, and this is the lowest that a search found in this cell. The orbitals with a U have less symmetry than the starting structure, and the atoms were free to follow.", "The band gap is indirect, from the zone-boundary point k = (0, 0, 0.5) to a point near k = (−0.19, 0.56, 0.31). Both edges of the gap belong to the majority spin. The least direct gap within one spin lies at a point near k = (0.07, 0.29, 0.6). Here k is in the reciprocal axes of the conventional cell."]}, "run_times": {"relaxation_and_ground_state": ["The learned potential PET-OMat, first guess at the structure, which DFT may not use (36 atoms): 14 s on 4 vCPUs (AMD EPYC).", "r²SCAN+U single point (36 atoms, 3×3×3 k-mesh, spin-polarised): 39 s on 16 vCPUs (AMD EPYC).", "r²SCAN+U search for the lowest filling of the orbitals, 3 runs (36 atoms, spin-polarised, light settings): from 69 s (8 k-points) to 30 min (9 k-points) on 4 vCPUs (AMD EPYC), summing to 50 min.", "r²SCAN+U single point, 88 runs (spin-polarised): from 18 s (36 atoms, 3×3×3 k-mesh, light settings) to 4.8 min (72 atoms, 45 k-points) on 16 vCPUs (AMD EPYC), summing to 54 min.", "r²SCAN+U relaxation, 8 runs (spin-polarised): from 80 s (36 atoms, 3×3×3 k-mesh, 6 steps) to 3.2 min (36 atoms, 108 k-points, 2 steps) on 16 vCPUs (AMD EPYC), summing to 18 min.", "r²SCAN+U single point with band energies, 3 runs (36 atoms, spin-polarised): from 44 s (3×3×3 k-mesh, bands at 22 k-points) to 3.4 min (90 k-points, bands at 122 k-points) on 16 vCPUs (AMD EPYC), summing to 6.3 min.", "r²SCAN+U+SOC single point with band energies (36 atoms, 3×3×3 k-mesh, bands at 22 k-points): 2.1 min on 16 vCPUs (AMD EPYC).", "Together these used 25 vCPU-hours."]}}